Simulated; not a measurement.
{"formula": "InSnBi2", "space_group": "Fm-3m", "property": "relaxed structure and formation energy", "method": {"name": "r²SCAN+rVV10", "program": "dft"}, "notes": ["A learned potential took the relaxation's first steps, and DFT finished it. No distortion of lower symmetry was looked for, except any that an order of spins or orbitals brings, so the crystal may be unstable against one.", "The values with spin–orbit coupling rest on a further run, with no atom moved. All the others leave it out.", "The hull is built from a list of measured and predicted phases of these elements, in the same method. Most of those were relaxed by a learned potential and then loosely by DFT, which in a few left the potential's cell as it was.", "Without spin–orbit coupling, which lowers free atoms of Tl, Pb, Bi and Po, the cohesive energy is too high.", "The formation energy is relative to fcc In, grey Sn and rhombohedral Bi.", "Our list of phases has no other structure of this formula, so none was compared."], "structure": {"cell": {"a": 7.712}, "sites": [["In", "4a", 0, 0, 0], ["Sn", "4b", 0.5, 0.5, 0.5], ["Bi", "8c", 0.25, 0.25, 0.25]], "relaxed_in": "r²SCAN+rVV10", "before_relaxation": {"source": "a calculated one from the Alexandria database", "space_group": "Fm-3m", "cell": {"a": 7.781}, "sites": [["In", "4a", 0, 0, 0], ["Sn", "4b", 0.5, 0.5, 0.5], ["Bi", "8c", 0.25, 0.25, 0.25]]}}, "values": {"formation_energy_eV_per_atom": 0.145, "energy_above_hull_meV_per_atom": 164, "cohesive_energy_eV_per_atom": 2.66, "band_gap_eV": 0.0, "states_at_fermi_level_per_eV_per_atom": null, "unenhanced_sommerfeld_coefficient_mJ_per_K2_per_mol_of_atoms": null, "density_g_per_cm3": 9.43, "volume_Å3_per_atom": 28.67, "magnetic_order": "none", "formation_energy_with_spin_orbit_eV_per_atom": 0.141, "band_gap_with_spin_orbit_eV": 0.0, "states_at_fermi_level_with_spin_orbit_per_eV_per_atom": 0.69, "dimensions_of_bonding": 3, "is_polar": false, "nearest_neighbours_Å": {"In–Bi": 3.34, "Sn–Bi": 3.34}, "neighbours": {"In": "8 Bi at 3.34 Å [cube]", "Sn": "8 Bi at 3.34 Å [cube]", "Bi": "4 In at 3.34 Å and 4 Sn at 3.34 Å"}, "shortest_distances_of_other_pairs_Å": {"In–Sn": 3.86, "Bi–Bi": 3.86}, "lowest_mixture_of_other_formulas": [{"formula": "InBi", "space_group": "F-43m", "share_of_atoms": 0.5, "formation_energy_eV_per_atom": -0.04, "structure_is_from": "the Materials Project"}, {"formula": "Bi", "share_of_atoms": 0.25}, {"formula": "Sn", "share_of_atoms": 0.25}], "energy_above_that_mixture_meV_per_atom": 164}, "notes_on_the_results": {"notes": ["The InBi in the mixture lies 13 meV per atom below a measured form, which is in space group P4/nmm (COD 9008957).", "No lower state came from starting with parallel or opposed spins.", "No value is given for the states at the Fermi level or the Sommerfeld coefficient, since the k-mesh may be too coarse for them."], "on_the_method": {"known_error": "On compounds with a large volume per atom in our tests, it missed measured formation enthalpies by 0.06 eV per atom and volumes by 1.7% on average. Its competing phases and elements may have used any of our builds. Put on one zero, their energies agreed within 0.13 meV per atom in nine of ten, but about one magnetic run in fifty ended in another state."}}, "run_times": {"relaxation_and_ground_state": ["The learned potential PET-MAD, first guess at the structure, which DFT may not use (4 atoms): 13 s on 4 vCPUs (AMD EPYC).", "r²SCAN+rVV10 single point, 9 runs: from 3 s to 15 s (both of those: 4 atoms, 7×7×7 k-mesh, spin-polarised, light settings) on 4 vCPUs, summing to 58 s.", "r²SCAN+rVV10 single point (8 atoms, 256 k-points, spin-polarised, light settings): 6 s on 16 vCPUs (AMD EPYC).", "r²SCAN+rVV10 relaxation (4 atoms, 7×7×7 k-mesh, 4 steps): 5 s on 4 vCPUs (AMD EPYC).", "r²SCAN+rVV10 relaxation (4 atoms, 12×12×12 k-mesh, 4 steps): 8 s on 16 vCPUs (AMD EPYC).", "r²SCAN+rVV10 single point with band energies (4 atoms, 7×7×7 k-mesh, bands at 72 k-points): 9 s on 4 vCPUs (AMD EPYC).", "r²SCAN+rVV10 single point with density of states (4 atoms, 11×11×11 k-mesh): 10 s on 4 vCPUs (AMD EPYC).", "r²SCAN+rVV10+SOC single point with density of states (4 atoms, 11×11×11 k-mesh): 7 s on 16 vCPUs (AMD EPYC).", "Together these used 12 vCPU-minutes."]}}